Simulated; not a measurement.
{"formula": "LaCo2SiC", "space_group": "Cmcm", "property": "relaxed structure and formation energy", "method": {"name": "r²SCAN", "program": "dft", "known_error": "On magnetic metals in our tests, it missed measured formation enthalpies by 0.08 eV per atom and volumes by 2% on average. Its competing phases and elements may have used any of our builds. Put on one zero, their energies agreed within 0.13 meV per atom in nine of ten, but about one magnetic run in fifty ended in another state."}, "notes": ["A learned potential took the relaxation's first steps, and DFT finished it. No distortion of lower symmetry was looked for, except any that an order of spins or orbitals brings, so the crystal may be unstable against one.", "The hull is built from a list of measured and predicted phases of these elements, in the same method. Most of those were relaxed by a learned potential and then loosely by DFT, which in a few left the potential's cell as it was.", "In our tests the cohesive energies of 22 transition metals missed by 0.4 eV per atom on average, and a compound carries its elements' errors in proportion.", "The states at the Fermi level are averaged over about 0.1 eV.", "Our list of phases has no other structure of this formula, so none was compared.", "r²SCAN puts the magnetic metals Cr, Fe and Co too low in energy beside many of their compounds, so one that has been made can seem unstable, most of all where that element is among its competing phases. In our tests, the formation energies of CoSb, Co₂P, Zr₂Co, HfCo₂, FeGe, FeSi and Cr₃Si lay about 0.1 to 0.2 eV per atom above measured ones, but those of Pt's alloys with Cr or Fe (CrPt₃, FePt, FePt₃ and Fe₃Pt) lay about as far below."], "caution": "Some of these results are doubtful; see the notes after them.", "structure": {"cell": {"a": 3.953, "b": 10.642, "c": 6.767}, "sites": [["La", "4c", 0, 0.4418, 0.25], ["Co", "8f", 0, 0.162, 0.0579], ["Si", "4c", 0, 0.7243, 0.25], ["C", "4a", 0, 0, 0]], "relaxed_in": "r²SCAN", "before_relaxation": {"source": "a calculated one from the Alexandria database", "space_group": "Cmcm", "cell": {"a": 3.95, "b": 10.685, "c": 6.811}, "sites": [["La", "4c", 0, 0.4421, 0.25], ["Co", "8f", 0, 0.1624, 0.0575], ["Si", "4c", 0, 0.724, 0.25], ["C", "4a", 0, 0, 0]]}}, "values": {"formation_energy_eV_per_atom": -0.373, "energy_above_hull_meV_per_atom": 76, "cohesive_energy_eV_per_atom": 5.51, "band_gap_eV": 0.0, "states_at_fermi_level_per_eV_per_atom": 0.34, "unenhanced_sommerfeld_coefficient_mJ_per_K2_per_mol_of_atoms": 0.8, "density_g_per_cm3": 6.93, "volume_Å3_per_atom": 14.23, "magnetic_order": "antiferromagnetic", "kind_of_order_is_decided_in_this_method": false, "net_moment_μB_per_formula_unit": 0.0, "dimensions_of_bonding": 3, "is_polar": false, "nearest_neighbours_Å": {"Co–C": 1.77, "Co–Si": 2.41, "La–C": 2.67}, "neighbours": {"La": "4 C at 2.67 Å, 3 Si (1 at 3.01 and 2 at 3.04 Å), 10 Co (4 at 3.08, 2 at 3.25 and 4 at 3.33 Å) and 2 La at 3.60 Å", "Co": "1 C at 1.77 Å, 3 Si (1 at 2.41 and 2 at 2.46 Å), 3 Co (1 at 2.60 and 2 at 2.83 Å) and 5 La (2 at 3.08, 1 at 3.25 and 2 at 3.33 Å)", "Si": "6 Co (2 at 2.41 and 4 at 2.46 Å) and 3 La (1 at 3.01 and 2 at 3.04 Å)", "C": "2 Co at 1.77 Å (180° apart) and 4 La at 2.67 Å [CCo₂La₄ octahedron, angles 85 to 95°]"}, "shortest_distances_of_other_pairs_Å": {"Si–Si": 3.95}, "lowest_mixture_of_other_formulas": [{"formula": "LaCo2Si2", "space_group": "I4/mmm", "share_of_atoms": 0.5, "formation_energy_eV_per_atom": -0.653, "structure_is_from": "the Materials Project"}, {"formula": "LaCoC2", "space_group": "Cc", "share_of_atoms": 0.4, "formation_energy_eV_per_atom": -0.307, "structure_is_from": "the Materials Project"}, {"formula": "Co", "share_of_atoms": 0.1}], "energy_above_that_mixture_meV_per_atom": 76}, "notes_on_the_results": {"notes": ["Through its 4 C, La shares edges with 4 La, and corners with 4 La (La–C–La 180°). That count leaves out Co and Si.", "The formation energy is relative to double hcp La, ferromagnetic fcc Co (lower in r²SCAN than its usual form), diamond Si and graphite.", "The magnetic order is undecided, since the lowest states are too close to rank with confidence. DFT often gives a metal weak moments that the real one lacks, so this one's may not be real."]}, "run_times": {"relaxation_and_ground_state": ["The learned potential PET-OMat, first guess at the structure, which DFT may not use (10 atoms): 8 s on 4 vCPUs (AMD EPYC).", "r²SCAN single point, 8 runs (10 atoms): from 11 s (240 k-points, light settings) to 30 s (240 k-points, spin-polarised, light settings) on 4 vCPUs, summing to 2.7 min.", "r²SCAN single point, 13 runs: from 8 s (10 atoms, 800 k-points) to 38 s (20 atoms, 400 k-points, spin-polarised) on 16 vCPUs, summing to 3.8 min.", "r²SCAN relaxation, 4 runs: from 8 s (10 atoms, 300 k-points, 5 steps) to 33 s (20 atoms, 150 k-points, spin-polarised, 6 steps) on 16 vCPUs (AMD EPYC), summing to 81 s.", "r²SCAN single point with band energies (20 atoms, 400 k-points, bands at 249 k-points, spin-polarised): 99 s on 16 vCPUs (AMD EPYC).", "Together these used 2.0 vCPU-hours."]}}